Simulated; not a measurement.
{"formula": "In8Sn", "space_group": "I4/mmm", "property": "orbital make-up of the electronic states", "method": {"name": "r²SCAN, with Löwdin's projections of the states", "program": "our DFT code", "known_error": "In our tests on 61 crystals, our DFT code and VASP agreed within 0.05 eV on a centre and 1 point on a share nine times in ten, but another choice of orbitals often changes a share by 10 to 60% of itself, and typically moves a centre by 0.1 eV, or by 0.3 for an early metal's d and 0.7 for a metal's p."}, "notes": ["Our DFT code projects the states on free atoms' orbitals, made orthogonal by Löwdin's method, and our own script averages over energy, so counts and shares are approximate.", "A shell's centre is the mean energy of the middle 80% of its filled states, over all its element's atoms, and its marks are the means around their 10% and 90% points. Its count includes its share of the bonds, so a formally empty shell has one too.", "Energies are from the Fermi level, and states are counted down to −17 eV. A shell may have gaps between its marks, so its centre is a mean and needn't be a level. Weight in a distant band can pull a mark far out, and the centre too.", "Densities of states are of both spins, and are converged to about 5%, except beside narrow peaks and in dips. Those at the Fermi level are averaged over about 0.1 eV, so beside a steep edge they take in its tail.", "The rest of the states lies in shells that aren't named, such as most elements' outer s, or in no orbital, as between the atoms.", "These states are calculated without spin–orbit coupling, which would split In 5p and Sn 5p.", "The remaining notes are on the crystal's structure and ground state.", "r²SCAN puts grey tin, the reference for Sn, about 0.1 eV per atom too far below white tin, the metal (against the real difference in Mehl et al., arXiv:2010.07168). So a metal's formation energy can be about 0.1 eV too high for each Sn atom, as our fit to measured intermetallics also finds, with a wide scatter. That changes its energy above the hull only where elemental Sn is a competing phase."], "values": {"filled_shells": {"In 5s": {"electrons_per_atom": 1.3, "centre_eV": -4.52, "lower_mark_eV": -8.4, "upper_mark_eV": -1.0}, "In 5p": {"electrons_per_atom": 1.7, "centre_eV": -3.67, "lower_mark_eV": -8.2, "upper_mark_eV": -0.6}, "Sn 5s": {"electrons_per_atom": 1.6, "centre_eV": -6.53, "lower_mark_eV": -9.5, "upper_mark_eV": -2.0}, "Sn 5p": {"electrons_per_atom": 2.3, "centre_eV": -3.07, "lower_mark_eV": -7.2, "upper_mark_eV": -0.6}}, "states_at_the_fermi_level_per_eV_per_atom": 0.38, "mean_states_per_eV_per_atom_in_ranges_from_the_fermi_level": {"−1.5 to 0 eV": 0.45, "−0.3 to 0 eV": null, "0 to 0.3 eV": 0.44, "0 to 1.5 eV": 0.47}, "shares_at_the_fermi_level_percent": {"In 5p": 60, "In 5s": 25, "Sn 5p": 10, "Sn 5s": 2, "the rest": 3}, "states_at_the_fermi_level_per_eV_per_atom_of_its_element": {"In 5s": 0.1, "In 5p": 0.26, "Sn 5s": 0.074, "Sn 5p": 0.34}}, "structure": {"cell": {"a": 9.531, "c": 5.231}, "sites": [["In", "8h", 0.3337, 0.3337, 0], ["In", "8i", 0.3329, 0, 0], ["Sn", "2a", 0, 0, 0]], "relaxed_in": "r²SCAN", "starting_structure": "a calculated one from the Alexandria database"}, "ground_state": {"method": "r²SCAN", "program": "our DFT code", "energy_above_hull_meV_per_atom": 37, "magnetic_order": "none"}, "notes_on_the_results": {"notes": ["No value is given for the mean density of states from −0.3 to 0 eV, since the k-mesh may be too coarse for it.", "Within 1.5 eV of the Fermi level the density of states, per eV and atom and averaged over about 0.1 eV, is highest (0.52) at +0.55 eV."]}, "run_times": {"this_property": ["Our DFT code, r²SCAN single point with density of states (9 atoms, 8×8×8 k-mesh, 14×14×14 k-mesh for the density of states): 29 s on 16 vCPUs (AMD EPYC)."]}}